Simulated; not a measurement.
{"formula": "MoF4", "space_group": "P1", "property": "one free layer's structure and bands, and the energy to peel it off the crystal", "method": {"name": "r²SCAN+U+rVV10 (U = 2.7 eV on Mo)", "program": "dft", "known_error": "Layers with moments or a Hubbard U are all but untested against measurement, and in our tests of r²SCAN+rVV10 on others its exfoliation energies lay within the wide scatter of measurements for three crystals and 35% under the one measurement for a fourth, the gaps of 11 monolayers were on average a fifth narrower than tunnelling spectra give on a substrate (which itself narrows them), and the ionisation energies of three dichalcogenides were within 0.15 eV of the usual values on a substrate, so that with the narrow gaps their affinities came out 0.4 to 0.6 eV too large, while wide-gap BN's ionisation energy was 1.5 eV too small."}, "notes": ["A layer's two faces differ, and the crystal's layers all point one way, so the free layer's energy includes that of the field across it, which the crystal lacks.", "The gap is called direct or indirect in the zone of the layer's magnetic cell.", "The layer is polar, so its ionisation energies and affinities are for its lower face and then its upper one, by the heights in its structure.", "The layer's gap and levels depend on the Hubbard U, and on the program: in our tests on three such layers, two programs' gaps differed by 0.03 to 0.5 eV.", "The layer's values leave out spin–orbit coupling.", "The free layer keeps the order of spins that it has within the crystal, and no other was tried.", "The shortest contact between the crystal's layers is F–F.", "The layer was relaxed with about 14 Å of vacuum between its images, keeping its symmetry, and wasn't tested for distortions or unstable vibrations. Its cell is converged to about 0.3% by its stress, with any steps made between relaxations in fixed cells.", "The space group and the ground state are the bulk crystal's, as are the sizes of the errors in the later notes, though their warnings about the method hold for the layer too.", "The remaining notes are on the crystal's structure and ground state.", "r²SCAN+U+rVV10 can choose the wrong magnetic order, or give one to a crystal that really has none."], "caution": "Some of these results are doubtful; see the notes after them.", "values": {"exfoliation_energy_meV_per_Å2": 16.5, "exfoliation_energy_meV_per_atom": 42, "layer_band_gap_eV": 2.63, "layer_gap_is_direct": true, "layer_valence_top_at": "Γ", "layer_conduction_bottom_at": "Γ", "layer_ionisation_energy_eV": [7.64, 8.59], "layer_electron_affinity_eV": [5.01, 5.97], "layer_step_in_vacuum_level_eV": 0.95, "layer_magnetic_order": "antiferromagnetic", "layer_thickness_between_outermost_nuclei_Å": 2.64, "layer_strain_when_freed_percent": {"least": 0.0, "greatest": 0.2}, "layer_spacing_in_the_crystal_Å": 4.8, "shortest_contact_between_layers_Å": 2.73}, "structure": {"free_layer": {"layer_group_in_its_standard_setting": "pb11", "cell": {"a": 5.233, "b": 9.834, "gamma": 90.0}, "columns": ["element", "x", "y", "height_Å", "moment_within_its_sphere_μB"], "atoms": [["Mo", 0.0, 0.1393, -0.104, -0.99], ["Mo", 0.0, 0.6393, -0.104, 0.99], ["Mo", 0.5, 0.3607, -0.104, -0.99], ["Mo", 0.5, 0.8607, -0.104, 0.99], ["F", 0.2522, 0.2479, -1.321, -0.02], ["F", 0.2522, 0.7479, -1.321, 0.02], ["F", 0.7522, 0.2521, -1.321, -0.02], ["F", 0.7522, 0.7521, -1.321, 0.02], ["F", 0.2467, 0.498, -0.898, 0.0], ["F", 0.2467, 0.998, -0.898, 0.0], ["F", 0.7467, 0.002, -0.898, 0.0], ["F", 0.7467, 0.502, -0.898, 0.0], ["F", 0.2508, 0.2498, 1.018, -0.04], ["F", 0.2508, 0.7498, 1.018, 0.04], ["F", 0.7508, 0.2502, 1.018, -0.04], ["F", 0.7508, 0.7502, 1.018, 0.04], ["F", 0.9993, 0.0211, 1.32, -0.03], ["F", 0.9993, 0.5211, 1.32, 0.03], ["F", 0.4994, 0.4789, 1.321, -0.03], ["F", 0.4994, 0.9789, 1.321, 0.03]], "relaxed_in": "r²SCAN+U+rVV10 (U = 2.7 eV on Mo)"}, "bulk_crystal": {"cell": {"a": 4.915, "b": 5.225, "c": 5.574, "alpha": 117.47, "beta": 102.42, "gamma": 90.01}, "sites": [["Mo", "1a", 0, 0, 0], ["Mo", "1a", 0.4451, 0.5024, 0.0048], ["F", "1a", 0.1661, 0.6352, 0.7659], ["F", "1a", 0.1656, 0.136, 0.7656], ["F", "1a", 0.2741, 0.3773, 0.2508], ["F", "1a", 0.287, 0.8777, 0.251], ["F", "1a", 0.6153, 0.3559, 0.7105], ["F", "1a", 0.6915, 0.8492, 0.6977], ["F", "1a", 0.7554, 0.3244, 0.1664], ["F", "1a", 0.7676, 0.8293, 0.1669]], "relaxed_in": "r²SCAN+U+rVV10 (U = 2.7 eV on Mo)", "starting_structure": "a calculated one from the Materials Project"}}, "ground_state": {"method": "r²SCAN+U+rVV10", "program": "dft", "energy_above_hull_meV_per_atom": 22, "magnetic_order": "antiferromagnetic"}, "notes_on_the_results": {"notes": ["Where the edges lie is less sure than the gap, since other valleys may come close.", "The layer's gap in HSE06 isn't given, since that is set up only for a layer with a gap of its own whose two faces' vacuum levels differ by under 0.5 eV.", "The cell given is the layer's magnetic one, with 2 times the area of its chemical cell.", "Its electrons with a Hubbard U keep the orbitals that they fill in the crystal.", "The remaining notes are on the crystal's structure and ground state.", "The crystal's relaxation moved far from the starting structure.", "The crystal's structure is within 0.1 Å of space group Cm.", "Another structure of this formula, one built by analogy with a form of CrF₄, in space group C2/c, lies 8 meV per atom below the crystal.", "The gap in r²SCAN+U+rVV10 may be too narrow, but a U on Mo or W can also open a gap in a crystal that is really a metal.", "A U works against bonds between atoms of Mo or W, and favours moments in their place: in our tests with r²SCAN, it removed the pairs of MoO₂'s measured structure, and took the real La₂Mo₂O₇ from 9 to 67 meV per atom above the hull. Here such atoms have moments and lie near enough to bond, so those moments, the structure and any gap may be false, and the crystal may seem more stable than it is."]}, "run_times": {"this_property": ["r²SCAN+U+rVV10 single point, 9 runs (20 atoms, spin-polarised): from 17 s to 28 s (both of those: 90 k-points) on 16 vCPUs (AMD EPYC), summing to 3.2 min.", "r²SCAN+U+rVV10 relaxation in a fixed cell, 5 runs (20 atoms, 15 k-points, spin-polarised, cell with vacuum): from 31 s to 49 s (both of those: 5 steps) on 16 vCPUs (AMD EPYC), summing to 3.1 min.", "r²SCAN+U+rVV10 single point with band energies, 2 runs (20 atoms, 15 k-points, spin-polarised, cell with vacuum): 36 s (bands at 8 k-points) and 57 s (bands at 36 k-points) on 16 vCPUs (AMD EPYC).", "Together these used 2.1 vCPU-hours."]}}